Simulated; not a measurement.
{"formula": "Zr2TaFe5B2", "space_group": "P4/mbm", "property": "magnetic ground state among collinear orders", "method": {"name": "r²SCAN", "program": "dft", "known_error": "On metals of V to Ni other than oxides and halides in our tests, it told rightly whether a magnet has a net moment or is an antiferromagnet in 82 of 96, made strong magnets' net moments 14% too large on average, and gave moments to 13 of 22 that have no magnetic order. Its competing phases and elements may have used any of our builds. Put on one zero, their energies agreed within 0.13 meV per atom in nine of ten, but about one magnetic run in fifty ended in another state."}, "notes": ["The values leave out spin–orbit coupling.", "r²SCAN puts the magnetic metals Cr, Fe and Co too low in energy beside many of their compounds, so one that has been made can seem unstable, most of all where that element is among its competing phases."], "structure": {"cell": {"a": 8.925, "c": 2.972}, "sites": [["Zr", "4g", 0.175, 0.675, 0], ["Ta", "2a", 0, 0, 0], ["Fe", "2c", 0, 0.5, 0.5], ["Fe", "8j", 0.0693, 0.2223, 0.5], ["B", "4g", 0.3808, 0.8808, 0]], "relaxed_in": "r²SCAN", "starting_structure": "a guess, made by putting other elements into a known structure and scaling its cell"}, "values": {"magnetic_order": "none", "kind_of_order_is_decided_in_this_method": true, "net_moment_μB_per_formula_unit": 0.0}, "ground_state": {"method": "r²SCAN", "program": "dft", "energy_above_hull_meV_per_atom": 191}, "notes_on_the_results": {"notes": ["This is the lowest state found from 15 collinear starts. With the two compared states relaxed and with the full k-points, this state lies 11.0 meV per magnetic atom below parallel spins. The atoms that count as magnetic here are 1/5 of the Fe."]}}